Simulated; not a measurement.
{"formula": "Zr2N2S", "space_group": "P6_3/mmc", "property": "spin–orbit splittings at the band edges", "method": {"name": "r²SCAN with spin–orbit coupling", "program": "dft", "known_error": "In our tests on 11 semiconductors with no atom heavier than tellurium, r²SCAN's split-off energies were typically 5% under the measured ones (in Carrier and Wei, arXiv:cond-mat/0403409), while its gaps are usually too narrow, and its spin splittings have had only one test against measurement (Sakano et al., arXiv:1205.3005)."}, "notes": ["The bands, and so the gap, were made self-consistent with spin–orbit coupling, with no atom moved.", "The crystal has an inversion, which with time reversal keeps every level twofold, so no band's spins are split."], "structure": {"cell": {"a": 3.617, "c": 12.87}, "sites": [["Zr", "4f", "1/3", "2/3", 0.1021], ["N", "4f", "1/3", "2/3", 0.5677], ["S", "2b", 0, 0, 0.25]], "relaxed_in": "r²SCAN", "starting_structure": "a measured one from the Crystallography Open Database"}, "values": {"r²SCAN_gap_without_the_coupling_eV": 0.9, "r²SCAN_gap_with_the_coupling_eV": 0.9, "valence_top_at": "Γ", "conduction_bottom_at": "K", "valence_spin_splitting_meV": 0, "valence_spin_splitting_coefficient_α_eV_Å": 0, "conduction_spin_splitting_meV": 0, "conduction_spin_splitting_coefficient_α_eV_Å": 0}, "measured": ["Measured on Zr2SN2 (P63/mmc): optical gap 2.9 eV (film, nanostructure, 99 nm, ellipsometry)."], "ground_state": {"method": "r²SCAN", "program": "dft", "energy_above_hull_meV_per_atom": 0, "magnetic_order": "none"}, "notes_on_the_results": {"notes": ["Without the coupling, neither edge is a threefold level that lies clear of the other bands, so no split-off energy is given.", "The remaining notes are on the crystal's structure and ground state.", "At its size, the gap in r²SCAN is typically 20 to 40% too narrow, by our tests, and can be under half the real one."]}, "run_times": {"this_property": ["r²SCAN+SOC single point with band energies (10 atoms, 98 k-points, with a search for the band edges): 25 s on 16 vCPUs (AMD EPYC)."]}}